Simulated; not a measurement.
{"formula": "Nd5Pm3N8", "space_group": "R-3m", "property": "relaxed structure and formation energy", "method": {"name": "r²SCAN", "program": "our DFT code", "known_error": "On compounds of trivalent lanthanides with 4f in the core in our tests, it missed measured volumes by 1.5% and five formation enthalpies by 0.1 eV per atom on average. Its competing phases and elements may have used any of our builds. Put on one zero, their energies agreed within 0.13 meV per atom in nine of ten, but about one magnetic run in fifty ended in another state."}, "notes": ["A learned potential took the relaxation's first steps, and DFT finished it. No distortion of lower symmetry was looked for, except any that an order of spins or orbitals brings, so the crystal may be unstable against one.", "The hull is built from a list of measured and predicted phases of these elements, in the same method. Most of those were relaxed by a learned potential and then loosely by DFT, which in a few left the potential's cell as it was.", "The density takes Pm's mass number as 145.", "A label such as Nd1 counts that element's sites, in the structure's order.", "Our list of phases has no other structure of this formula, so none was compared.", "Nd and Pm are calculated as trivalent, with their 4f electrons held in the core, so those moments and levels are left out. Their PAW files are pslibrary's, regenerated with an added f projector that was set by agreement with VASP.", "Holding 4f in the core leaves false steps in formation energy from one lanthanide to the next. The energy above the hull mostly cancels these steps. A frozen 4f shell overstates the lanthanides' contraction. In our r²SCAN tests against measured cells, insulators' volumes were typically 2% too large with Pr or Nd and 1 to 2% too small with Dy to Tm, against 0.5% too large with Y, La or Lu.", "Promethium has no stable isotope, so this crystal is radioactive."], "caution": "Some of these results are doubtful; see the notes after them.", "values": {"formation_energy_eV_per_atom": -1.62, "energy_above_hull_meV_per_atom": 1, "band_gap_eV": 0.13, "gap_is_direct": true, "least_direct_gap_eV": 0.13, "density_g_per_cm3": 7.77, "volume_Å3_per_atom": 16.93, "magnetic_order_without_4f_moments": "none", "dimensions_of_bonding": 3, "is_polar": false, "nearest_neighbours_Å": {"Pm–N": 2.56, "Nd–N": 2.57}, "neighbours": {"Nd1": "6 N at 2.57 Å, 6 Pm at 3.63 Å and 6 Nd at 3.63 Å [NdN₆ octahedron]", "Nd2": "6 N at 2.57 Å, 6 Nd at 3.63 Å and 6 Pm at 3.63 Å [NdN₆ octahedron]", "Nd3": "6 N at 2.58 Å, 8 Nd at 3.63 Å and 4 Pm at 3.63 Å [NdN₆ octahedron]", "Pm": "6 N at 2.56 Å, 4 Pm at 3.63 Å and 8 Nd at 3.63 Å [PmN₆ octahedron]", "N1": "3 Pm at 2.56 Å and 3 Nd at 2.58 Å", "N2": "2 Pm at 2.56 Å and 4 Nd (2 at 2.57 and 2 at 2.58 Å)"}, "lowest_mixture_of_other_formulas": [{"formula": "NdN", "space_group": "Fm-3m", "share_of_atoms": 0.625, "formation_energy_eV_per_atom": -1.59, "structure_is_from": "the Materials Project"}, {"formula": "PmN", "space_group": "Fm-3m", "share_of_atoms": 0.375, "formation_energy_eV_per_atom": -1.671, "structure_is_from": "the Materials Project"}], "energy_above_that_mixture_meV_per_atom": 1}, "structure": {"cell": {"a": 7.263, "c": 17.794}, "sites": [["Nd", "3a", 0, 0, 0], ["Nd", "3b", 0, 0, 0.5], ["Nd", "9d", 0.5, 0, 0.5], ["Pm", "9e", 0.5, 0, 0], ["N", "6c", 0, 0, 0.2507], ["N", "18h", 0.1662, 0.8338, 0.5838]], "relaxed_in": "r²SCAN", "before_relaxation": {"source": "a calculated one from the Alexandria database", "space_group": "R-3m", "cell": {"a": 7.277, "c": 17.828}, "sites": [["Nd", "3a", 0, 0, 0], ["Nd", "3b", 0, 0, 0.5], ["Nd", "9d", 0.5, 0, 0.5], ["Pm", "9e", 0.5, 0, 0], ["N", "6c", 0, 0, 0.2508], ["N", "18h", 0.1661, 0.8339, 0.5839]]}}, "notes_on_the_results": {"notes": ["With a gap as narrow as this crystal's, r²SCAN can put the wrong valley lowest, as it does in Ge.", "Through their 6 N, Nd1 and Nd2 each share edges with 6 Nd and 6 Pm, and corners with 6 Nd (Nd–N–Nd 180°). Through its 6 N, Nd3 shares edges with 8 Nd and 4 Pm, and corners with 6 Pm. Through its 6 N, Pm shares edges with 8 Nd and 4 Pm, and corners with 6 Nd.", "The formation energy is relative to double hcp Nd, double hcp Pm and N₂ molecules.", "No moments survive from a start with parallel spins.", "The band gap is direct, at Γ.", "In r²SCAN, a gap as narrow as this crystal's is often half the real one, or less."]}, "run_times": {"relaxation_and_ground_state": ["The learned potential PET-OMat, first guess at the structure, which DFT may not use (16 atoms): 14 s on 4 vCPUs (AMD EPYC).", "Our DFT code, r²SCAN single point, 5 runs (16 atoms): from 10 s (50 k-points, light settings) to 26 s (6×6×6 k-mesh) on 4 vCPUs (Intel Xeon), summing to 86 s.", "Our DFT code, r²SCAN relaxation (16 atoms, 5×5×5 k-mesh, 5 steps): 20 s on 16 vCPUs (Intel Xeon).", "Our DFT code, r²SCAN single point with band energies (16 atoms, 108 k-points, bands at 60 k-points): 9 s on 16 vCPUs (Intel Xeon).", "Our DFT code, r²SCAN single point with band energies, 3 runs (16 atoms, 108 k-points, bands at 3 k-points): 14 to 19 s each on 4 vCPUs (Intel Xeon), summing to 49 s.", "Together these used 18 vCPU-minutes."]}}